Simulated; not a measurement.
{"formula": "ZnGeP2", "space_group": "I-42d", "property": "barrier to an ion's migration", "of": {"ion": "Zn", "charge": 2, "mechanism": "interstitial", "path": "the easiest that leads in all three directions"}, "method": {"name": "r²SCAN in a supercell, on paths from nudged elastic bands in the learned potential PET-MAD", "program": "The DFT code, with UPET 0.3.1 and ASE 3.30 for the paths", "known_error": "For insulators' own interstitials we have compared only four barriers with measurements, and plain r²SCAN was 0.2 to 0.4 eV too low for F in three fluorites, and 0.06 for Ag in AgBr."}, "notes": ["The barrier is the least energy, above the lowest form of one isolated interstitial, at which the hops that were found join into one network in three directions. The energy to make the interstitial, its binding to other defects, and zero-point motion are left out.", "The supercell has 64 atoms and repeats every 10.9 Å, with the crystal's lattice held. The interstitial is made by adding Zn²⁺, against a uniform background charge, so no polaron goes with it.", "The potential's own values, the hops' lengths and the size corrections come from structures that the learned potential PET-MAD relaxed and DFT didn't. The potential was trained on r²SCAN, and has no notion of charge.", "Each energy has its own size correction, for the strain between the defect and its periodic copies, which the potential finds in a cell of 320 atoms.", "Fixed settings of the search for hops, unless a run says otherwise: BFGS relaxes the defect's forms to 0.015 eV/Å or for 150 steps, whichever comes first. A band starts with 5 to 9 images between its ends, and has springs of 1 eV/Å² and the improved tangent. FIRE moves it to 0.3 eV/Å or for 25 steps, and then, with its top image climbing and looser limits for the others, to 0.04 eV/Å or for 80 steps. A band that passes a resting place is split there. A top image that hasn't settled is then moved on its own, by BFGS. A hop is given up if its ends relax to other places, if over 0.12 eV/Å is left on its top image, or if an atom jumps over 2.2 Å between images. In a larger cell BFGS relaxes each form and saddle to 0.01 eV/Å or for 110 steps, with a saddle kept from moving along its band. Any band still running 120 minutes into the search is stopped, and so is any relaxation at 180 minutes.", "Fixed settings of DFT's correction of a hop: it takes up to 10 quasi-Newton steps, which start from the potential's force constants and move no atom over 0.2 Å. They end once the next is predicted to change the energy by under 0.02 eV, or 0.06 after the last that is allowed, and that change is added. A saddle whose first forces reach 0.15 eV/Å (rms) is also tested by a step off it, if any step is left.", "The remaining notes are on the crystal's structure and ground state.", "The gap in r²SCAN is typically 20 to 30% too narrow, by our tests."], "caution": "Some of these results are doubtful; see the notes after them.", "structure": {"cell": {"a": 5.447, "c": 10.73}, "sites": [["Zn", "4a", 0, 0, 0], ["Ge", "4b", 0, 0, 0.5], ["P", "8d", 0.2542, 0.25, 0.125]], "relaxed_in": "r²SCAN", "starting_structure": "a measured one from the Crystallography Open Database"}, "values": {"barrier_in_all_three_directions_eV": 0.64, "hops_calculated_in_DFT": [{"between": "form A and form B", "atoms_move_by_Å": [2.72, 2.16], "saddle_above_the_lowest_form_eV": 0.64}, {"between": "form A and form A", "atoms_move_by_Å": [2.72, 2.58], "saddle_above_the_lowest_form_eV": 0.64}, {"between": "form B and form B", "atoms_move_by_Å": [2.15, 2.15], "saddle_above_the_lowest_form_eV": 0.64}, {"between": "form A and form B", "length_Å": 2.63, "saddle_above_the_lowest_form_eV": 0.66}, {"between": "form A and form A", "atoms_move_by_Å": [2.58, 2.58], "saddle_above_the_lowest_form_eV": 0.68}], "neighbours_of_the_ion_that_moves_farthest": {"at_the_limiting_saddle": "3 P at 2.24 to 2.60 Å and 2 Ge at 3.06 Å", "nearest_other_atom_there": "Zn at 2.36 Å", "nearest_P_there_had_they_not_moved": "1.98 to 2.57 Å"}, "size_correction_in_the_barrier_eV": 0.02, "by_the_learned_potential_alone": {"barrier_in_all_three_directions_eV": 0.66, "energies_along_the_limiting_hop_without_size_correction_eV": [0.0, 0.38, 0.41, 0.65, 0.6, 0.49, 0.39], "limiting_hop_bows_by_Å": 1.5}}, "ground_state": {"method": "r²SCAN", "program": "dft", "energy_above_hull_meV_per_atom": 0, "magnetic_order": "none"}, "notes_on_the_results": {"notes": ["As the potential relaxes it, without DFT, the interstitial can rest in several forms. Form A is at (0.00, 0.00, 0.24), with 4 P at 2.39 Å and 3 Ge at 2.88 to 2.93 Å. Form B, which is 0.42 eV higher, is at (0.25, 0.32, 0.37), with 5 P at 2.46 to 2.75 Å, 2 Ge at 2.72 Å and 2 Zn at 2.40 Å.", "For the interstitial, DFT's energy is that of a structure which the potential relaxed and DFT didn't, since DFT's forces on it were already small. The path also needs 1 other kind of hop, with a lower saddle, which this calculation left to the potential.", "On the potential's interstitial and saddle, r²SCAN found forces of 0.07 eV/Å (rms). Relaxing the saddle in r²SCAN moved atoms by up to 0.06 Å. That took 1 step for the saddle.", "The easiest path, which crosses the crystal along a, or along a like direction in a separate row, takes 0.38 eV, by a calculation that rests partly on structures which only the potential relaxed.", "In the supercell the potential has 0.43 eV for the saddle that limits its own easiest path, and on the same structures, with no atom moved, a second potential, PET-OMat, has 0.43 eV.", "The search follows a limited number of forms and hops, and can miss a lower path. Of 11 candidate hops, 9 were followed to a saddle, and 1 of those proved to be several hops in a row.", "The remaining notes are on the crystal's structure and ground state.", "Learned potentials relaxed some other structures of this formula and put them higher, and DFT didn't calculate them, so one may still be lower."]}, "run_times": {"this_property": ["The learned potential PET-MAD, relaxations and nudged elastic bands for an interstitial's hops (65 atoms, at least 9 paths, minima and saddles relaxed again with 321 atoms): 7.5 min on 16 vCPUs (AMD EPYC).", "The learned potential PET-MAD, finite-difference Hessian to precondition DFT's steps, 6 runs (65 atoms): 32 to 41 s each on 4 vCPUs (Intel Xeon), summing to 3.7 min.", "r²SCAN single point, 11 runs (65 atoms, 1 k-point, charged cell): 23 to 70 s each on 4 vCPUs (AMD EPYC), summing to 5.4 min.", "Together these used 2.6 vCPU-hours."]}}